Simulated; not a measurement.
{"formula": "La2Zr2O7", "space_group": "Cmc2_1", "property": "point defect", "of": {"defect": "Zr vacancy", "site_is_one_of": [["Zr", "4a", 0, 0.3423, 0.4534], ["Zr", "4a", 0, 0.4461, 0.9679]]}, "method": {"name": "r²SCAN supercell at one k-point, searched from several starting structures in PBEsol, corrected for its size, and set against HSE06's band edges", "program": "VASP 6.6.1, with our DFT code for the band edges and the permittivity, and pydefect 0.10.1 for the correction"}, "notes": ["Charges from +2 to −4 were calculated, in a supercell of 88 atoms whose images lie 10.0 Å apart. There, at one mean-value k-point, away from Γ, VASP relaxed 27 defect structures with PBEsol, and then, with r²SCAN, the best at each charge that the defect held. A relaxation stops, often at its first step in the second functional, once it is predicted to gain under 4 meV more in the first or 8 meV in the second, and that gain is counted. One that runs out of steps may have up to 50 meV left. The size correction (after Kumagai and Oba) uses a static permittivity of 27 to 57 by axis.", "The remaining notes are on the crystal's structure and ground state.", "The gap in r²SCAN is typically 20 to 30% too narrow, by our tests."], "caution": "Some of these results are doubtful; see the notes after them.", "values": {"stable_charges": null, "transition_levels": null, "formation_energy_with_fermi_level_at_valence_band_top_eV": null, "formation_energy_with_fermi_level_in_mid_gap_eV": null}, "structure": {"cell": {"a": 4.087, "b": 27.558, "c": 5.79}, "sites": [["La", "4a", 0, 0.0566, 0], ["La", "4a", 0, 0.2161, 0.4416], ["Zr", "4a", 0, 0.3423, 0.4534], ["Zr", "4a", 0, 0.4461, 0.9679], ["O", "4a", 0, 0.0415, 0.4389], ["O", "4a", 0, 0.1483, 0.9399], ["O", "4a", 0, 0.2849, 0.6849], ["O", "4a", 0, 0.2898, 0.195], ["O", "4a", 0, 0.3901, 0.7405], ["O", "4a", 0, 0.4114, 0.2746], ["O", "4a", 0, 0.4861, 0.6374]], "relaxed_in": "r²SCAN", "starting_structure": "a guess, made by putting other elements into another crystal's structure, and relaxing or resizing it with learned potentials"}, "ground_state": {"method": "r²SCAN", "program": "our DFT code", "energy_above_hull_meV_per_atom": 70, "magnetic_order": "none"}, "notes_on_the_results": {"notes": ["The band edges are HSE06's, by our DFT code, 5.3 eV apart. Aligned by the mean electrostatic potential, HSE06's valence-band top lies 0.71 eV below r²SCAN's, and its conduction-band bottom 0.37 eV above r²SCAN's, whose gap is 4.26 eV with the supercell's settings. Unless it is said below, a deep level stays put while those edges move, so its depth changes by that edge's shift.", "The defect's levels aren't settled, since at a charge of −2 and −4 the whole cell rearranged. Started from the same rearrangement, the perfect supercell falls by 1.66 eV in PBEsol, so at the search's rough settings the crystal itself isn't stable.", "These further numbers aren't settled. States at a charge of −2 and −4 aren't counted, since the whole cell rearranged. If they are counted, then by r²SCAN's own states, at −2 and −4, (−2/−4) lies 1.63 eV above the valence-band top. A rearranged cell's energy may include the 1.66 eV that the perfect supercell gains too. The formation energy in mid-gap is then 0.64 eV, under the conditions of growth that favour the defect most.", "The remaining notes are on the crystal's structure and ground state.", "The crystal lies 70 meV per atom above another structure of this formula, a measured one (COD 2002248) in space group Fd-3m."], "on_the_method": {"known_error": "This sort of defect wasn't checked systematically, but donors' levels deeper than 0.1 eV were 0.4 eV from measured ones on average, and anion vacancies' 0.6 eV; formation energies were 0.5 eV off for Schottky and Frenkel pairs, nearly all in halides, and a like calculation of neutral oxygen vacancies was 0.8 eV off."}}, "run_times": {"this_property": ["Our DFT code, r²SCAN single point (22 atoms, 40 k-points): 20 s on 4 vCPUs (Intel Xeon).", "Our DFT code, HSE06 single point (22 atoms, 36 k-points): 3.0 min on 16 vCPUs (Intel Xeon).", "Our DFT code, r²SCAN single point with band energies (22 atoms, 100 k-points, bands at 4 k-points): 36 s on 4 vCPUs (Intel Xeon).", "Our DFT code, r²SCAN DFPT Γ-point phonons, permittivity and Born charges with their ground state (22 atoms, 40 k-points, further k-points of its own for the field's response): 94 s on 16 vCPUs (AMD EPYC).", "pydefect, finite-size charge corrections, 31 runs: 2 to 3 s each on 4 vCPUs, summing to 63 s.", "Its runs, timed or not, include those on the perfect crystal, and any on an element, but not those behind its hull of competing phases."]}}